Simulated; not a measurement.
{"formula": "Y2ScGaO", "space_group": "P4/mmm", "property": "orbital make-up of the electronic states", "method": {"name": "r²SCAN, with Löwdin's projections of the states", "program": "our DFT code", "known_error": "In our tests on 61 crystals, our DFT code and VASP agreed within 0.05 eV on a centre and 1 point on a share nine times in ten, but another choice of orbitals often changes a share by 10 to 60% of itself, and typically moves a centre by 0.1 eV, or by 0.3 for an early metal's d and 0.7 for a metal's p."}, "notes": ["Our DFT code projects the states on free atoms' orbitals, made orthogonal by Löwdin's method, and our own script averages over energy, so counts and shares are approximate.", "A shell's centre is the mean energy of the middle 80% of its filled states, over all its element's atoms, and its marks are the means around their 10% and 90% points. Its count includes its share of the bonds, so a formally empty shell has one too.", "What a shell has below the lowest energy that is counted, as in the 2s bands of N, O and F, is left out, so its count can be short.", "Energies are from the Fermi level, and states are counted down to −12 eV, or −17 for Ga 4s. A shell may have gaps between its marks, so its centre is a mean and needn't be a level. Weight in a distant band can pull a mark far out, and the centre too.", "Densities of states are of both spins, and are converged to about 5%, except beside narrow peaks and in dips. Those at the Fermi level are averaged over about 0.1 eV, so beside a steep edge they take in its tail.", "The rest of the states lies in shells that aren't named, such as most elements' outer s, or in no orbital, as between the atoms. Most metals' empty p shells aren't projected on, so their neighbours' counts and shares take in part of that weight.", "The d shells of Y and Sc are wide enough to take in part of the neighbours' states, so their weight in the filled states and at the Fermi level can be too high."], "structure": {"cell": {"a": 4.719, "c": 4.326}, "sites": [["Y", "2e", 0, 0.5, 0.5], ["Sc", "1a", 0, 0, 0], ["Ga", "1c", 0.5, 0.5, 0], ["O", "1b", 0, 0, 0.5]], "relaxed_in": "r²SCAN", "starting_structure": "a calculated one from the Alexandria database"}, "values": {"filled_shells": {"Y 4d": {"electrons_per_atom": 2.1, "centre_eV": -2.35, "lower_mark_eV": -6.9, "upper_mark_eV": -0.2}, "Sc 3d": {"electrons_per_atom": 1.7, "centre_eV": -2.0, "lower_mark_eV": -6.9, "upper_mark_eV": -0.2}, "Ga 4s": {"electrons_per_atom": 1.2, "centre_eV": -6.58, "lower_mark_eV": -7.4, "upper_mark_eV": -5.6}, "Ga 4p": {"electrons_per_atom": 2.6, "centre_eV": -2.12, "lower_mark_eV": -3.2, "upper_mark_eV": -1.3}, "O 2p": {"electrons_per_atom": 4.9, "centre_eV": -6.85, "lower_mark_eV": -7.6, "upper_mark_eV": -6.1}}, "states_at_the_fermi_level_per_eV_per_atom": 0.69, "mean_states_per_eV_per_atom_in_ranges_from_the_fermi_level": {"−1.5 to 0 eV": 0.42, "−0.3 to 0 eV": 0.6, "0 to 0.3 eV": 0.66, "0 to 1.5 eV": 0.91}, "shares_at_the_fermi_level_percent": {"Y 4d": 57, "Sc 3d": 32, "Ga 4p": 3, "O 2p": 2, "the rest": 7}, "states_at_the_fermi_level_per_eV_per_atom_of_its_element": {"Y 4d": 0.98, "Sc 3d": 1.09, "Ga 4s": 0.006, "Ga 4p": 0.093, "O 2p": 0.064}}, "ground_state": {"method": "r²SCAN", "program": "our DFT code", "energy_above_hull_meV_per_atom": 109, "magnetic_order": "none"}, "notes_on_the_results": {"notes": ["Within 1.5 eV of the Fermi level the density of states, per eV and atom and averaged over about 0.1 eV, is highest (1.41) at +0.85 eV. Within 1.5 eV of the Fermi level it is lowest (0.24) at −0.80 eV."]}, "run_times": {"this_property": ["Our DFT code, r²SCAN single point with density of states (5 atoms, 8×8×8 k-mesh, 2,940-point k-mesh for the density of states): 39 s on 4 vCPUs (Intel Xeon)."]}}